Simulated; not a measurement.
{"formula": "CaCr(PO4)2", "space_group": "C2/m", "property": "band gap", "method": {"name": "HSE06, without phonons or spin–orbit coupling", "program": "dft", "known_error": "In our tests on 44 magnetic insulators of 3d metals, HSE06 missed the measured gap, mostly an edge of absorption, by 0.7 eV on average, and was usually too wide."}, "notes": ["The least direct gap is taken within one spin.", "HSE06 can hold up moments and open a false gap in a compound that is really a metal, as many with one d electron or a mixed valence are.", "Coordinates of k are in the reciprocal axes of the conventional cell.", "The remaining notes are on the crystal's structure and ground state.", "r²SCAN+U can choose the wrong magnetic order, or give one to a crystal that really has none."], "caution": "The crystal's structure or ground state is in some doubt; see the notes after the results.", "values": {"band_gap_eV": 1.74, "gap_type": "between opposite spins", "valence_top_at": "zone-boundary point k = (0, 0, 0.5)", "conduction_bottom_at": "Γ", "least_direct_gap_eV": 1.79, "least_direct_gap_at": "zone-boundary point k = (0, 0, 0.5)", "sizes_of_the_largest_moments_within_atomic_spheres_μB": {"Cr": 1.73}}, "structure": {"cell": {"a": 7.754, "b": 5.186, "c": 6.99, "beta": 93.07}, "sites": [["Ca", "2a", 0, 0, 0], ["Cr", "2c", 0, 0, 0.5], ["P", "4i", 0.3665, 0, 0.7227], ["O", "4i", 0.2345, 0, 0.5476], ["O", "4i", 0.292, 0, 0.9164], ["O", "8j", 0.0221, 0.2539, 0.2971]], "relaxed_in": "r²SCAN+U (U = 1 eV on Cr)", "starting_structure": "a calculated one from the Alexandria database"}, "ground_state": {"method": "r²SCAN+U", "program": "dft", "energy_above_hull_meV_per_atom": 13, "band_gap_eV": 0.27, "magnetic_order": "ferromagnetic", "kind_of_order_is_decided_in_this_method": false}, "notes_on_the_results": {"notes": ["The valence top is in the minority spin, and the conduction bottom in the other.", "The remaining notes are on the crystal's structure and ground state.", "The magnetic order is undecided, since the lowest states are too close to rank with confidence.", "The gap depends on the order: in r²SCAN+U and on the same k-points, another state, with opposed spins and no net moment, has a gap that is 0.29 eV wider."]}, "run_times": {"this_property": ["HSE06 single point with band energies, 2 runs (12 atoms, 48 k-points, spin-polarised): 27 s (bands at 7 k-points) and 27 s (bands at 5 k-points) on 16 vCPUs (AMD EPYC)."]}}